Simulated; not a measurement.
{"formula": "La2RhGa3", "space_group": "Fmmm", "property": "optical response and colour of a metal", "method": {"name": "r²SCAN", "program": "dft", "known_error": "In our tests on 21 metals, its reflectance near 633 nm missed the measured one by 4 percentage points in the median, but by 19 to 28 in copper, TiN and AuAl₂, and in an earlier test by 38 in VN."}, "notes": ["The spectrum is that of independent particles, without local fields or spin–orbit coupling. The free electrons' damping isn't calculated, but taken as 0.1 eV. The transitions between bands are smeared by 0.1 eV, and their lifetimes, which would smooth peaks and dips, are left out.", "A reflectance is a flat surface's at normal incidence, and the colour is that of its mirror reflection in daylight. They and ε are means over polarisations. The film is free-standing and has that mean ε, and the sunlight is AM1.5G. The sphere is far smaller than the wavelength, and a value for a range is a mean over photon energy. The dip is the lowest clear local minimum from 390 to 750 nm, and its place is only rough.", "r²SCAN misplaces the f levels of La, so the transitions from or to them are unreliable.", "The lowest plasmon is taken as the first energy at which ε₁ rises through zero with an ε₂ under 2, or under 5 if that zero is sharp. The strongest peak of energy loss can lie far higher. Over 8 eV ε₁ often grazes zero, so the plasmon can be many eV wide, and another zero could have counted. Its energy hasn't been tested against measurement."], "values": {"unscreened_plasma_energy_of_free_electrons_eV": 2.9, "least_unscreened_plasma_energy_over_polarisations_eV": 2.06, "polarisation_of_plasmon_and_onset": "along b", "lowest_plasmon_eV": 12.76, "interband_onset_eV": null, "reflectance_percent": {"450 nm": 47, "550 nm": 42, "633 nm": 48, "650 nm": 51}, "permittivity_at_633_nm": {"ε1": -2.0, "ε2": 10}, "dip_in_reflectance": {"wavelength_nm": 550, "reflectance_percent": 42}, "interband_ε2": {"0.5 eV": 98, "0.75 eV": 53, "1 eV": 30, "1.25 eV": 26, "1.5 eV": 17, "2 eV": 10, "3 eV": 10, "5 eV": 8.5}, "plasmonic_quality_−ε1/ε2_at_633_nm": 0.19, "colour_CIELAB": {"L*": 72, "a*": 4, "b*": -4, "C*": 5}, "sunlight_absorbed_by_an_opaque_piece_percent": 42, "daylight_through_a_10_nm_film_percent": 37, "width_of_hyperbolic_range_eV": 0.0, "absorption_of_a_small_sphere_in_water_um2_per_um3": {"400 to 700 nm": 21, "700 to 1350 nm": 6.6}, "mean_interband_ε2_from_800_to_2500_nm": 40}, "structure": {"cell": {"a": 8.456, "b": 8.776, "c": 15.057}, "sites": [["La", "8f", 0.25, 0.25, 0.25], ["La", "8g", 0.2305, 0, 0], ["Rh", "8i", 0, 0, 0.1643], ["Ga", "8i", 0, 0, 0.3314], ["Ga", "16m", 0, 0.2531, 0.0845]], "relaxed_in": "r²SCAN", "starting_structure": "a calculated one from the Alexandria database"}, "ground_state": {"method": "r²SCAN", "program": "dft", "energy_above_hull_meV_per_atom": 77, "magnetic_order": "none"}, "notes_on_the_results": {"notes": ["The free electrons' plasma energy is 2.90 eV (2.1 along a, 3.4 along b and 3.1 along c). The plasmon is given for light polarised along b, where the crystal conducts best. That polarisation's ε₁ first rises through zero at 2.05 eV, but with an ε₂ of 8.9 that is too damped to count as a plasmon. The lowest zero that is sharp, or has little loss, is the plasmon at 12.76 eV.", "Up to 8 eV, the mean ε₂ of the transitions between bands has local peaks of 14 at 2.5 eV and 9.1 at 4.2 eV. For light polarised along b, the ε₂ of the transitions between bands is already over 1 at 0.3 eV, the lowest energy that is looked at, so no onset is given. A clear window, in which it stays under 1 just above the plasmon, is looked for only where the plasmon lies under 5 eV.", "At 633 nm, depending on the polarisation, it reflects 47% along a, 46% along b and 50% along c, a contrast of 4 points.", "Between 0.5 and 5 eV, a small sphere of it in water absorbs with its most prominent peak at 3.40 eV, where its cross-section for each volume is 43 μm² per μm³ and ε is −1.5 + 7.0i for the polarisation that absorbs most. By 5 eV that cross-section has risen further, to 54. The sphere's plasmon needs ε₁ near −3.5 and a small ε₂.", "From 4.11 eV to 5.62 eV, ε₁ is negative for one polarisation and positive for another, and that is the widest of several such stretches. But to count as hyperbolic it has to be larger in size than ε₂ in both, and no such range is 0.05 eV wide. Within that stretch it comes nearest at 4.98 eV, where ε is 1.9 + 7.9i along a, −2.3 + 9.3i along b and −0.70 + 8.5i along c."]}, "run_times": {"this_property": ["r²SCAN single point with independent-particle optics (12 atoms, 200 k-points, 100-point k-mesh for the optics, 216 bands, k·p interpolation between the k-points): 5.0 min on 4 vCPUs (Intel Xeon)."]}}